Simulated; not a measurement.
{"formula": "LaCuTeS", "space_group": "P2_1/c", "property": "point defect", "of": {"defect": "La on Cu's site"}, "method": {"name": "r²SCAN supercell at one k-point, searched from several starting structures in PBEsol, corrected for its size, and set against HSE06's band edges", "program": "VASP 6.6.1, with our DFT code for the band edges and the permittivity, and pydefect 0.10.1 for the correction", "known_error": "This sort of defect wasn't checked systematically, but donors' levels deeper than 0.1 eV were 0.4 eV from measured ones on average, and anion vacancies' 0.6 eV; formation energies were 0.5 eV off for Schottky and Frenkel pairs, nearly all in halides, and a like calculation of neutral oxygen vacancies was 0.8 eV off."}, "notes": ["Charges from +2 to 0 were calculated, in a supercell of 48 atoms whose images lie 10.2 Å apart. There, at one mean-value k-point, away from Γ, VASP relaxed eleven defect structures with PBEsol, and then, with r²SCAN, the best at each charge that the defect held. A relaxation stops, often at its first step in the second functional, once it is predicted to gain under 4 meV more in the first or 8 meV in the second, and that gain is counted. One that runs out of steps may have up to 50 meV left. The size correction (after Kumagai and Oba) uses a static permittivity of 20 to 26 by axis.", "Only the nearest neighbours are listed, so longer bonds may be left out.", "The remaining notes are on the crystal's structure and ground state.", "r²SCAN puts Cu's and Ag's filled d levels too high, so such a compound's gap is typically 0.6 to 1.1 eV too narrow, and can close.", "With spin–orbit coupling a gap in r²SCAN is usually too narrow, so it needn't be nearer the real one than the gap without."], "caution": "Some of these results are doubtful; see the notes after them.", "structure": {"cell": {"a": 6.514, "b": 7.792, "c": 7.512, "beta": 94.69}, "sites": [["La", "4e", 0.1428, 0.0292, 0.2765], ["Cu", "4e", 0.4289, 0.6541, 0.4564], ["Te", "4e", 0.3805, 0.1088, 0.7228], ["S", "4e", 0.0948, 0.7277, 0.4999]], "relaxed_in": "r²SCAN", "starting_structure": "a measured one from the Crystallography Open Database"}, "values": {"host_band_gap_eV": 1.07, "stable_charges": [2, 1, 0], "further_charges_may_be_stable": true, "transition_levels": [{"charges": "+2/+1", "above_valence_band_eV": 1.02, "below_conduction_band_eV": 0.05, "kind": "shallow donor"}, {"charges": "+1/0", "above_valence_band_eV": 1.05, "below_conduction_band_eV": 0.01, "kind": "shallow donor"}], "formation_energy_with_fermi_level_at_valence_band_top_eV": {"+2": 2.1, "+1": 3.12, "0": 4.17}, "formation_energy_with_fermi_level_in_mid_gap_eV": 3.17, "growth_for_these_energies": {"favours_the_defect": "most", "chemical_potentials_from_elements_at_0_K_eV": {"La": -4.29, "Cu": 0.0}, "in_equilibrium_with": ["elemental Cu", "solid La₂TeS₂ (structure by analogy)", "solid La₆Te₁₁ from our own calculations"]}, "opposite_growth": {"chemical_potentials_from_elements_at_0_K_eV": {"La": -4.89, "Cu": -0.05}, "in_equilibrium_with": ["solid CuTe from our own calculations", "solid LaCuS₂ from our own calculations"], "adds_to_formation_energy_eV": 0.55}}, "ground_state": {"method": "r²SCAN", "program": "our DFT code", "energy_above_hull_meV_per_atom": 0, "magnetic_order": "none"}, "notes_on_the_results": {"notes": ["Aligned by the mean electrostatic potential, HSE06's valence-band top lies 0.37 eV below r²SCAN's, and its conduction-band bottom level with r²SCAN's, whose gap is 0.69 eV with the supercell's settings. These values leave out spin–orbit coupling, which narrows the ground state's gap by 0.14 eV. Unless it is said below, a deep level stays put while those edges move, so its depth changes by that edge's shift.", "The level (+2/+1) is shallow: no deeper state of its electron was found by a search that began in PBEsol, and a hydrogen-like model with a calculated band mass of 0.43 free-electron masses binds it by roughly 0.049 eV. The level (+1/0) is shallow: no deeper state of its electron was found by a search that began in PBEsol, and a hydrogen-like model with a calculated band mass of 0.43 free-electron masses binds it by roughly 0.012 eV.", "At a charge of +2, it has 1 S at 2.64 Å, 4 Te at 2.94 to 3.44 Å and 1 Cu at 3.18 Å, where Cu had 1 S at 2.30 Å, 1 Cu at 2.64 Å and 3 Te at 2.64 to 2.70 Å, and lies 0.5 Å off the site.", "Where La has a partly filled d or f shell, its levels are less sure, since r²SCAN misplaces such a shell. Much of the conduction-band bottom lies on La, whose 4f levels r²SCAN misplaces, so the defect's levels are less sure than usual. No run was made at a negative charge, since the search stops where PBEsol shows no level of the defect's own for more electrons, so such a state isn't ruled out.", "The supercell's shape and volume were held, and the strain around this La reaches its images, so the formation energies may be too high or too low."]}, "run_times": {"this_property": ["Our DFT code, r²SCAN single point (16 atoms, 24 k-points): 17 s on 4 vCPUs (AMD EPYC).", "Our DFT code, HSE06 single point, 2 runs (16 atoms, 48 k-points): 2.9 min each on 32 vCPUs (AMD EPYC).", "Our DFT code, r²SCAN single point with band energies (16 atoms, 54 k-points, bands at 4 k-points): 23 s on 4 vCPUs (AMD EPYC).", "Our DFT code, r²SCAN DFPT Γ-point phonons, permittivity and Born charges with their ground state (16 atoms, 112 k-points, further k-points of its own for the field's response): 10 min on 16 vCPUs (AMD EPYC).", "pydefect, finite-size charge corrections, 7 runs: 2 to 3 s each on 4 vCPUs (AMD EPYC), summing to 17 s.", "Its runs, timed or not, include those on the perfect crystal, and any on an element, but not those behind its hull of competing phases."]}}